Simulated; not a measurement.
{"material": "Im-3m Cr(100) on Fm-3m Al(100)", "family": "joints between two conductors", "design": {"substrate": "Al", "film": "Cr", "fit": 1}, "method": "One abrupt interface between two stoichiometric slabs in vacuum, at 0 K, with the film strained to the substrate. Indices are on the axes of each space group's standard setting. Each crystal was relaxed beforehand in r²SCAN+rVV10 in VASP. The learned potential PET-MAD ranked its faces and endings, and with D3 chose the arrangement, and but for magnetic metals and some other magnets set the film's thinning and inner displacements and each slab's far face, which DFT holds as they are. r²SCAN+rVV10 in our DFT code (PAW, 480 eV, dipole correction) relaxed up to 6 Å on each side of the interface, and the same atoms of each slab alone, for up to three pairs of endings. The values are those of the pair with the highest work of separation less the cost of its two cuts, which is the potential's less what the bare slabs gain in DFT.", "check_against_measurements": {"summary": "The works were compared with published values for 30 pairs. The 6 pairs of solid elements, whose values rest on estimated surface energies, were 0.27 J/m² off (root mean square), but the 24 of a metal on a carbide, nitride or boride, mostly measured as liquid drops and then raised by 28% (the median by which the solid metals' calculated surface energies exceed their liquids' measured surface tensions), were 1.3 J/m² too high on average, and their differences hardly beat predicting none (1.15 against 1.26 J/m²). The work functions of 41 faces, nearly all of elements, were 0.31 eV off, and 0.11 eV too low on average. Works between other compounds, and the distance, are unchecked. About a fifth of the library was added after this comparison: most of its magnets, ordered alloys and semimetals, every crystal of over 24 atoms, and those with Pr, Nd or a noble gas.", "properties": {"work of separation": {"bar": "missed, with an error in a change of 1.18 J/m², against a bar of 0.45 and 1.44 for predicting no change", "least_change_taken_as_resolved": "1.45 J/m²"}, "contact potential": {"bar": "missed, with an error in a change of 0.41 eV, against a bar of 0.30 and 0.82 for predicting no change", "least_change_taken_as_resolved": "0.45 eV"}}}, "warnings": ["r²SCAN makes chromium's moments several times too large, and its real order is a spin-density wave, so these values needn't be real chromium's.", "Chromium's calculated lattice constant is 2.3% over the measured one, so the strains aren't real chromium's.", "Nothing tests whether the two crystals would react, or whether this interface could be grown. Other faces, endings or oxygen contents can give very different values."], "caution": "Some of these results are doubtful; see the notes after them.", "substrate": {"formula": "Al", "space_group": "Fm-3m", "lattice_lengths_A": [3.978, 3.978, 3.978], "face": "(100)", "cells_in_the_ending": 1, "outer_planes_before_relaxing": "Al, Al at 2.0 Å", "bare_work_function_eV": 4.36}, "film": {"formula": "Cr", "space_group": "Im-3m", "lattice_lengths_A": [2.951, 2.951, 2.951], "face": "(100)", "cells_in_the_ending": 1, "outer_planes_before_relaxing": "Cr, Cr at 1.5 Å, Cr at 3.0 Å", "note": "The lattice lengths are the unstrained crystal's, and the bare levels the strained film's.", "bare_work_function_eV": 3.83}, "fit": "9 cells of Cr(100) on 10 of Al(100), with [001] along [01-2], in 79.1 Å² and 132 atoms; the film is strained by +0.5% and +0.5% in the plane and −0.5% along its normal", "values": {"work_of_separation_J_per_m2": 3.35, "shortest_distance_across_A": 2.51, "contact_potential_eV": -0.53}, "standard_errors": {}, "definitions": {"work_of_separation_J_per_m2": "The energy to part the interface into two relaxed slabs, with the film still strained.", "shortest_distance_across_A": "The shortest distance between an atom of the substrate and one of the film.", "contact_potential_eV": "The film's work function less the substrate's, on the bare faces that join."}, "search": ["the learned potential PET-MAD, with D3's dispersion, relaxed 32 placings, and has a work of separation of 4.19 J/m² for this one", "Cr ends, before relaxing and in one cell of its face, in Cr, Cr at 1.5 Å, Cr at 3.0 Å", "the potential has no spin, and was given V in place of Cr", "in the search, magnetic Cr kept its bulk's structure throughout"], "other_endings": [], "bonding": "shortest distance across 2.51 Å (Cr–Al, the film's atom first); contacts within 1.17 times their covalent radii and 0.7 Å of both atoms' shortest: Cr–Al 55.6 per nm² at 2.51–3.04 Å", "magnetism": ["bulk Cr is antiferromagnetic, with 2.7 µB on Cr, which came lowest from 3 collinear starts in VASP's r²SCAN before it was relaxed, by 293 meV for each magnetic atom; longer and non-collinear orders weren't tried, and the real crystal's may differ", "in our DFT code's spheres, which differ from VASP's, its magnetic atoms nearest the interface have 2.5 µB on Cr, against 3.3 µB on Cr at the bare face; inside the slab they have 2.6 µB on Cr", "Cr's cells are counted as magnetic ones, and its slab's moments needn't cancel", "with spins started as in the bulk, the joined cell has −6.0 µB, and its parts 0.0"], "moments_of_the_structures_atoms_bohr_magnetons": [-0.0, -0.0, -0.0, 0.0, 0.0, -0.06, -0.0, -0.0, -0.0, 0.0, -0.01, -0.06, -0.0, -0.0, -0.0, -0.0, -0.01, 0.0, -0.0, 0.0, -0.0, 0.0, 0.0, -0.06, -0.0, -0.0, -0.0, 0.0, -0.0, -0.06, -0.0, -0.0, -0.0, 0.0, 0.0, -0.06, -0.0, -0.0, -0.0, 0.0, -0.0, -0.06, -0.0, -0.0, -0.0, 0.0, -0.01, -0.06, -0.0, -0.0, -0.0, 0.0, -0.01, -0.06, -0.0, -0.0, -0.0, 0.0, 0.0, -0.06, -3.29, 2.67, -2.48, 2.55, -2.51, 2.55, -2.39, 2.47, -3.29, 2.67, -2.48, 2.55, -2.51, 2.56, -2.39, 2.54, -3.29, 2.67, -2.49, 2.55, -2.52, 2.55, -2.35, 2.47, -3.29, 2.67, -2.49, 2.55, -2.52, 2.55, -2.44, 2.47, -3.29, 2.67, -2.49, 2.55, -2.52, 2.56, -2.44, 2.54, -3.29, 2.67, -2.48, 2.55, -2.51, 2.55, -2.39, 2.47, -3.29, 2.67, -2.49, 2.55, -2.52, 2.56, -2.44, 2.54, -3.29, 2.67, -2.49, 2.55, -2.52, 2.56, -2.44, 2.53, -3.29, 2.67, -2.48, 2.55, -2.51, 2.56, -2.39, 2.54], "structure": {"cell_A": [[2.813, 8.438, 0.0], [-8.438, 2.813, 0.0], [0.0, 0.0, 35.84]], "symbols": "Al Al Al Al Al Al Al Al Al Al Al Al Al Al Al Al Al Al Al Al Al Al Al Al Al Al Al Al Al Al Al Al Al Al Al Al Al Al Al Al Al Al Al Al Al Al Al Al Al Al Al Al Al Al Al Al Al Al Al Al Cr Cr Cr Cr Cr Cr Cr Cr Cr Cr Cr Cr Cr Cr Cr Cr Cr Cr Cr Cr Cr Cr Cr Cr Cr Cr Cr Cr Cr Cr Cr Cr Cr Cr Cr Cr Cr Cr Cr Cr Cr Cr Cr Cr Cr Cr Cr Cr Cr Cr Cr Cr Cr Cr Cr Cr Cr Cr Cr Cr Cr Cr Cr Cr Cr Cr Cr Cr Cr Cr Cr Cr", "substrate_atoms": 60, "positions_from_the_learned_potential_A": [[-4.22, 4.22, 6.71], [-5.63, 2.81, 8.74], [-4.22, 4.22, 10.76], [-5.57, 2.85, 12.75], [-4.23, 4.19, 14.89], [-5.64, 3.73, 17.21], [-4.22, 7.03, 6.71], [-5.63, 5.62, 8.74], [-4.22, 7.03, 10.76], [-5.64, 5.6, 12.77], [-4.13, 6.89, 14.63], [-4.63, 6.42, 17.28], [-4.22, 9.84, 6.71], [-5.63, 8.44, 8.74], [-4.22, 9.84, 10.76], [-5.62, 8.44, 12.82], [-4.08, 9.94, 14.63], [-5.63, 8.44, 16.06], [-1.41, 4.22, 6.71], [-2.82, 2.81, 8.74], [-1.41, 4.22, 10.76], [-2.81, 2.81, 12.83], [-1.44, 4.23, 14.89], [-2.81, 2.81, 17.14], [-1.41, 7.03, 6.71], [-2.82, 5.62, 8.74], [-1.41, 7.03, 10.76], [-2.78, 5.57, 12.75], [-1.4, 7.03, 14.8], [-1.89, 5.64, 17.21], [-1.41, 9.84, 6.71], [-2.82, 8.44, 8.74], [-1.41, 9.84, 10.76], [-2.78, 8.43, 12.77], [-1.37, 9.83, 14.89], [-3.61, 9.43, 17.28], [-7.03, 4.22, 6.71], [2.81, 8.44, 8.74], [-7.03, 4.22, 10.76], [-8.42, 2.84, 12.77], [-7.03, 4.22, 14.8], [1.83, 7.64, 17.28], [1.4, 4.22, 6.71], [-0.0, 2.81, 8.74], [1.41, 4.22, 10.76], [-0.06, 2.78, 12.75], [1.27, 4.13, 14.62], [0.02, 1.89, 17.21], [1.4, 7.03, 6.71], [-0.0, 5.62, 8.74], [1.41, 7.03, 10.76], [-0.03, 5.64, 12.77], [1.32, 7.17, 14.62], [0.8, 4.63, 17.27], [-1.41, 1.4, 6.71], [-0.0, 8.44, 8.74], [-1.41, 1.41, 10.76], [-0.04, 8.5, 12.75], [-1.39, 1.44, 14.89], [-0.91, 8.42, 17.21], [-1.87, 5.62, 29.13], [-3.75, 4.69, 27.66], [-1.87, 5.62, 26.19], [-3.75, 4.69, 24.72], [-1.87, 5.62, 23.26], [-3.75, 4.69, 21.79], [-1.87, 5.62, 20.32], [-3.75, 4.69, 18.85], [-0.93, 8.44, 29.13], [-2.81, 7.5, 27.66], [-0.93, 8.44, 26.19], [-2.81, 7.5, 24.72], [-0.93, 8.44, 23.26], [-2.81, 7.5, 21.79], [-0.93, 8.44, 20.32], [-2.81, 7.5, 18.85], [-2.81, 2.81, 29.13], [-4.68, 1.87, 27.66], [-2.81, 2.81, 26.19], [-4.68, 1.87, 24.72], [-2.81, 2.81, 23.26], [-4.68, 1.87, 21.79], [-2.81, 2.81, 20.32], [-4.68, 1.87, 18.85], [0.94, 4.69, 29.13], [-0.93, 3.75, 27.66], [0.94, 4.69, 26.19], [-0.93, 3.75, 24.72], [0.94, 4.69, 23.26], [-0.93, 3.75, 21.79], [0.94, 4.69, 20.32], [-0.93, 3.75, 18.85], [1.88, 7.5, 29.13], [0.0, 6.56, 27.66], [1.88, 7.5, 26.19], [0.0, 6.56, 24.72], [1.88, 7.5, 23.26], [0.0, 6.56, 21.79], [1.88, 7.5, 20.32], [0.0, 6.56, 18.85], [0.0, 1.87, 29.13], [-1.87, 0.94, 27.66], [0.0, 1.87, 26.19], [-1.87, 0.94, 24.72], [0.0, 1.87, 23.26], [-1.87, 0.94, 21.79], [0.0, 1.87, 20.32], [-1.87, 0.94, 18.85], [-4.68, 6.56, 29.13], [-6.56, 5.62, 27.66], [-4.68, 6.56, 26.19], [-6.56, 5.62, 24.72], [-4.68, 6.56, 23.26], [-6.56, 5.62, 21.79], [-4.68, 6.56, 20.32], [-6.56, 5.62, 18.85], [-3.75, 9.37, 29.13], [-5.62, 8.44, 27.66], [-3.75, 9.37, 26.19], [-5.62, 8.44, 24.72], [-3.75, 9.37, 23.26], [-5.62, 8.44, 21.79], [-3.75, 9.37, 20.32], [-5.62, 8.44, 18.85], [-5.62, 3.75, 29.13], [-7.5, 2.81, 27.66], [-5.62, 3.75, 26.19], [-7.5, 2.81, 24.72], [-5.62, 3.75, 23.26], [-7.5, 2.81, 21.79], [-5.62, 3.75, 20.32], [-7.5, 2.81, 18.85]], "relaxed_positions_A": [[-4.22, 4.22, 6.71], [-5.63, 2.81, 8.74], [-4.22, 4.22, 10.76], [-5.57, 2.83, 12.76], [-4.23, 4.2, 14.91], [-5.64, 3.74, 17.28], [-4.22, 7.03, 6.71], [-5.63, 5.62, 8.74], [-4.22, 7.03, 10.76], [-5.65, 5.59, 12.77], [-4.15, 6.92, 14.65], [-4.6, 6.38, 17.32], [-4.22, 9.84, 6.71], [-5.63, 8.44, 8.74], [-4.22, 9.84, 10.76], [-5.62, 8.44, 12.78], [-4.11, 9.91, 14.65], [-5.62, 8.44, 16.15], [-1.41, 4.22, 6.71], [-2.82, 2.81, 8.74], [-1.41, 4.22, 10.76], [-2.81, 2.81, 12.8], [-1.43, 4.23, 14.91], [-2.81, 2.81, 17.17], [-1.41, 7.03, 6.71], [-2.82, 5.62, 8.74], [-1.41, 7.03, 10.76], [-2.8, 5.57, 12.76], [-1.41, 7.03, 14.83], [-1.89, 5.64, 17.28], [-1.41, 9.84, 6.71], [-2.82, 8.44, 8.74], [-1.41, 9.84, 10.76], [-2.78, 8.42, 12.77], [-1.38, 9.83, 14.91], [-3.57, 9.45, 17.32], [-7.03, 4.22, 6.71], [2.81, 8.44, 8.74], [-7.03, 4.22, 10.76], [-8.42, 2.85, 12.77], [-7.03, 4.22, 14.83], [1.8, 7.68, 17.32], [1.4, 4.22, 6.71], [-0.0, 2.81, 8.74], [1.41, 4.22, 10.76], [-0.06, 2.8, 12.76], [1.3, 4.15, 14.65], [0.02, 1.89, 17.28], [1.4, 7.03, 6.71], [-0.0, 5.62, 8.74], [1.41, 7.03, 10.76], [-0.03, 5.65, 12.77], [1.34, 7.14, 14.65], [0.76, 4.61, 17.32], [-1.41, 1.4, 6.71], [-0.0, 8.44, 8.74], [-1.41, 1.41, 10.76], [-0.01, 8.5, 12.76], [-1.39, 1.43, 14.91], [-0.92, 8.42, 17.28], [-1.87, 5.62, 29.17], [-3.75, 4.69, 27.7], [-1.87, 5.62, 26.23], [-3.75, 4.69, 24.77], [-1.87, 5.63, 23.29], [-3.75, 4.69, 21.82], [-1.88, 5.62, 20.32], [-3.73, 4.65, 18.9], [-0.93, 8.44, 29.17], [-2.81, 7.5, 27.7], [-0.93, 8.44, 26.23], [-2.81, 7.5, 24.77], [-0.93, 8.44, 23.29], [-2.81, 7.5, 21.81], [-0.93, 8.44, 20.32], [-2.79, 7.49, 18.9], [-2.81, 2.81, 29.17], [-4.68, 1.87, 27.7], [-2.81, 2.81, 26.23], [-4.68, 1.87, 24.77], [-2.81, 2.81, 23.29], [-4.69, 1.87, 21.82], [-2.81, 2.81, 20.34], [-4.65, 1.89, 18.9], [0.94, 4.69, 29.17], [-0.93, 3.75, 27.7], [0.94, 4.69, 26.23], [-0.93, 3.75, 24.77], [0.94, 4.69, 23.28], [-0.93, 3.75, 21.82], [0.94, 4.69, 20.29], [-0.97, 3.73, 18.9], [1.88, 7.5, 29.17], [0.0, 6.56, 27.7], [1.88, 7.5, 26.23], [0.0, 6.56, 24.77], [1.88, 7.5, 23.28], [0.0, 6.56, 21.81], [1.88, 7.5, 20.29], [-0.02, 6.57, 18.9], [0.0, 1.87, 29.17], [-1.87, 0.94, 27.7], [0.0, 1.87, 26.23], [-1.87, 0.94, 24.77], [0.0, 1.87, 23.29], [-1.87, 0.94, 21.82], [-0.0, 1.88, 20.32], [-1.89, 0.98, 18.9], [-4.68, 6.56, 29.17], [-6.56, 5.62, 27.7], [-4.68, 6.56, 26.23], [-6.56, 5.62, 24.77], [-4.69, 6.56, 23.28], [-6.56, 5.63, 21.81], [-4.69, 6.56, 20.29], [-6.56, 5.61, 18.9], [-3.75, 9.37, 29.17], [-5.62, 8.44, 27.7], [-3.75, 9.37, 26.23], [-5.62, 8.44, 24.77], [-3.75, 9.37, 23.28], [-5.62, 8.44, 21.79], [-3.75, 9.37, 20.29], [-5.62, 8.44, 18.79], [-5.62, 3.75, 29.17], [-7.5, 2.81, 27.7], [-5.62, 3.75, 26.23], [-7.5, 2.81, 24.77], [-5.62, 3.75, 23.29], [-7.5, 2.81, 21.81], [-5.62, 3.75, 20.32], [-7.49, 2.83, 18.9]], "largest_force_eV_per_A": 0.028}, "notes_on_the_results": {"warnings": ["The joined cell has rearranged, moving an atom of Al in Al by 1.4 Å, and another search could end elsewhere."]}, "run_times": ["structure search with the learned potential PET-MAD and D3 (132 atoms): 210 s on 16 vCPUs (AMD EPYC).", "r²SCAN+rVV10 relaxation of a slab in our DFT code, 3 runs (60 to 132 atoms): 25 to 452 s each on 16 vCPUs (AMD EPYC, Intel Xeon).", "r²SCAN+rVV10 single point of a slab in our DFT code (132 atoms): 287 s on 60 vCPUs (AMD EPYC).", "r²SCAN+rVV10 single point of a slab in our DFT code, 2 runs (60 to 72 atoms): 20 to 252 s each on 16 vCPUs (AMD EPYC, Intel Xeon)."]}